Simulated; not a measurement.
{"formula": "La4Rh7Bi6", "space_group": "Im-3m", "property": "relaxed structure and formation energy", "method": {"name": "r²SCAN", "program": "dft", "known_error": "On compounds other than oxides and halides in our tests, it missed measured formation enthalpies by 0.06 eV per atom and volumes by 1.6% on average. Its competing phases and elements may have used any of our builds. Put on one zero, their energies agreed within 0.13 meV per atom in nine of ten, but about one magnetic run in fifty ended in another state."}, "notes": ["A learned potential took the relaxation's first steps, and DFT finished it. No distortion of lower symmetry was looked for, except any that an order of spins or orbitals brings, so the crystal may be unstable against one.", "The values with spin–orbit coupling rest on a further run, with no atom moved. All the others leave it out. In our tests on four compounds of Pb, formation energies lay 0.12 eV per atom below measured enthalpies on average without the coupling, and 0.03 below with it.", "The hull is built from a list of measured and predicted phases of these elements, in the same method. Most of those were relaxed by a learned potential and then loosely by DFT, which in a few left the potential's cell as it was.", "In our tests the cohesive energies of 22 transition metals missed by 0.4 eV per atom on average, and a compound carries its elements' errors in proportion.", "Without spin–orbit coupling, which lowers free atoms of Tl, Pb, Bi and Po, the cohesive energy is too high.", "The states at the Fermi level are averaged over about 0.1 eV.", "A label such as Rh1 counts that element's sites, in the structure's order.", "The formation energy is relative to double hcp La, fcc Rh and rhombohedral Bi.", "Our list of phases has no other structure of this formula, so none was compared."], "values": {"formation_energy_eV_per_atom": -0.666, "energy_above_hull_meV_per_atom": 16, "cohesive_energy_eV_per_atom": 4.64, "band_gap_eV": 0.0, "states_at_fermi_level_per_eV_per_atom": 0.61, "unenhanced_sommerfeld_coefficient_mJ_per_K2_per_mol_of_atoms": 1.45, "density_g_per_cm3": 10.94, "volume_Å3_per_atom": 22.59, "magnetic_order": "none", "formation_energy_with_spin_orbit_eV_per_atom": -0.625, "band_gap_with_spin_orbit_eV": 0.0, "states_at_fermi_level_with_spin_orbit_per_eV_per_atom": 0.63, "dimensions_of_bonding": 3, "is_polar": false, "nearest_neighbours_Å": {"Rh–Bi": 2.82, "La–Rh": 3.24}, "neighbours": {"La": "6 Rh at 3.24 Å and 6 Bi at 3.30 Å [distorted cuboctahedron]", "Rh1": "6 Bi at 2.93 Å [octahedron]", "Rh2": "4 Bi at 2.82 Å, 4 Rh at 3.24 Å and 4 La at 3.24 Å", "Bi": "5 Rh (4 at 2.82 and 1 at 2.93 Å), 1 Bi at 3.30 Å and 4 La at 3.30 Å"}, "lowest_mixture_of_other_formulas": [{"formula": "La2Rh3Bi2", "space_group": "I2_13", "share_of_atoms": 0.686, "formation_energy_eV_per_atom": -0.778, "structure_is_from": "Alexandria"}, {"formula": "RhBi", "space_group": "P6_3/mmc", "share_of_atoms": 0.235, "formation_energy_eV_per_atom": -0.192, "structure_is_from": "the Materials Project"}, {"formula": "LaBi", "space_group": "Fm-3m", "share_of_atoms": 0.078, "formation_energy_eV_per_atom": -1.312, "structure_is_from": "the Materials Project"}], "energy_above_that_mixture_meV_per_atom": 16}, "structure": {"cell": {"a": 9.157}, "sites": [["La", "8c", 0.25, 0.25, 0.25], ["Rh", "2a", 0, 0, 0], ["Rh", "12d", 0.25, 0, 0.5], ["Bi", "12e", 0.3199, 0, 0]], "relaxed_in": "r²SCAN", "before_relaxation": {"source": "a calculated one from the Alexandria database", "space_group": "Im-3m", "cell": {"a": 9.194}, "sites": [["La", "8c", 0.25, 0.25, 0.25], ["Rh", "2a", 0, 0, 0], ["Rh", "12d", 0.25, 0, 0.5], ["Bi", "12e", 0.3182, 0, 0]]}}, "notes_on_the_results": {"notes": ["The relaxed crystal is itself among the listed phases, one from Alexandria.", "No lower state came from starting with parallel or opposed spins."]}, "run_times": {"relaxation_and_ground_state": ["The learned potential PET-MAD, first guess at the structure, which DFT may not use (17 atoms): 17 s on 4 vCPUs (AMD EPYC).", "r²SCAN single point, 8 runs (17 atoms): from 12 s (5×5×5 k-mesh, light settings) to 30 s (5×5×5 k-mesh, spin-polarised, light settings) on 4 vCPUs (Intel Xeon), summing to 2.9 min.", "r²SCAN single point, 5 runs (spin-polarised, light settings): from 7 s (17 atoms, 5×5×5 k-mesh) to 26 s (34 atoms, 54 k-points) on 16 vCPUs (AMD EPYC), summing to 76 s.", "r²SCAN relaxation (17 atoms, 5×5×5 k-mesh, 4 steps): 9 s on 16 vCPUs (AMD EPYC).", "r²SCAN single point with band energies (17 atoms, 5×5×5 k-mesh, bands at 39 k-points): 11 s on 16 vCPUs (AMD EPYC).", "r²SCAN single point with density of states (17 atoms, 4×4×4 k-mesh, 8×8×8 k-mesh for the density of states): 8 s on 16 vCPUs (AMD EPYC).", "r²SCAN+SOC single point with density of states (17 atoms, 4×4×4 k-mesh, 8×8×8 k-mesh for the density of states): 23 s on 16 vCPUs (AMD EPYC).", "Together these used 47 vCPU-minutes."]}}